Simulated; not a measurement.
{"formula": "CaGa2O4", "space_group": "Pna2_1", "property": "second-order optical susceptibility", "method": {"name": "r²SCAN perturbation theory to third order, for the electrons at low frequency with the ions held", "program": "The DFT code, with our own scripts for the figures over directions", "known_error": "In our tests on 17 crystals with gaps over 1.5 eV in r²SCAN, a main entry was typically 15% from the one measured with infrared light and at worst 3 times it, in NaNO₂, and small entries were far rougher."}, "notes": ["The response has local fields but no excitons, and keeps r²SCAN's own gap, which is about 3.8 eV on its k-mesh, though a mesh can miss the band edges.", "d is half of χ⁽²⁾, in Voigt's notation with x, y and z along a, b and c. Symmetry, and Kleinman's at low frequency, gives the entries that aren't listed, and all change sign in the inverted crystal.", "A powder's d is Kurtz and Perry's root mean square over orientations, which ignores phase matching. The largest d is a size, without its sign.", "Miller's ratio is the powder's d over the cube of the mean linear susceptibility.", "The remaining notes are on the crystal's structure and ground state.", "The gap in r²SCAN is typically 20 to 30% too narrow, by our tests."], "structure": {"cell": {"a": 10.329, "b": 7.727, "c": 9.133}, "sites": [["Ca", "4a", 0.1144, 0.0027, 0], ["Ca", "4a", 0.1796, 0.4933, 0.0482], ["Ga", "4a", 0.094, 0.6853, 0.6717], ["Ga", "4a", 0.1166, 0.2838, 0.6729], ["Ga", "4a", 0.129, 0.6917, 0.3448], ["Ga", "4a", 0.1517, 0.2399, 0.3458], ["O", "4a", 0.0314, 0.4764, 0.6081], ["O", "4a", 0.0423, 0.2404, 0.8529], ["O", "4a", 0.047, 0.1729, 0.1944], ["O", "4a", 0.0921, 0.1338, 0.5157], ["O", "4a", 0.1798, 0.6578, 0.8443], ["O", "4a", 0.1974, 0.4706, 0.3193], ["O", "4a", 0.2058, 0.7455, 0.5223], ["O", "4a", 0.2037, 0.7946, 0.1789]], "relaxed_in": "r²SCAN", "starting_structure": "a measured one from the Crystallography Open Database"}, "values": {"powder_d_pm_per_V": 0.22, "largest_d_with_pump_and_harmonic_polarised_alike_pm_per_V": 0.44, "light_polarised_for_that_d": "along c", "d_pm_per_V": {"d33": 0.44, "d32": -0.2, "d31": 0.12}, "refractive_indices_for_light_polarised": {"along a": 1.824, "along b": 1.787, "along c": 1.83}, "miller_ratio_pm_per_V": 0.018}, "measured": ["Measured on Ca(GaO2)2 (phase not stated): refractive index 1.751 (at 589 nm, least principal value)."], "ground_state": {"method": "r²SCAN", "program": "dft", "energy_above_hull_meV_per_atom": 0, "magnetic_order": "none"}, "run_times": {"this_property": ["r²SCAN DFPT Raman tensors and χ⁽²⁾ with their ground state (56 atoms, 2×2×2 k-mesh, 3×3×3 k-mesh for the density and further k-points of its own for the field's response): 9.4 min on 16 vCPUs (AMD EPYC)."]}}